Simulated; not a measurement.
{"formula": "Y3Zr2N4", "space_group": "P-3m1", "property": "magnetic moments under pressure", "method": {"name": "r²SCAN+rVV10, from cells of slightly less and more volume with the shape and atoms relaxed, at 0 K", "program": "dft", "known_error": "In our tests of r²SCAN on three strongly magnetic metals, the net moment's fall with pressure was within 12% of the measured one in two of them, but three times too small in YFe₂, and in 29 crystals whose d ln m/d ln V was 1 or more, another meta-GGA found no magnetic order in half, and typically differed by a factor of two in the rest."}, "notes": ["Its molecules, chains or layers are only weakly bound to one another, so the modulus, and any slope per GPa, is rough."], "caution": "The crystal's structure or ground state is in some doubt; see the notes after the results.", "structure": {"cell": {"a": 3.352, "c": 13.969}, "sites": [["Y", "1a", 0, 0, 0], ["Y", "2d", "1/3", "2/3", 0.386], ["Zr", "2d", "1/3", "2/3", 0.8037], ["N", "2c", 0, 0, 0.2848], ["N", "2d", "1/3", "2/3", 0.1033]], "relaxed_in": "r²SCAN+rVV10", "starting_structure": "a calculated one from the Alexandria database"}, "values": {"log_moment_slope_with_log_volume": 0.42, "hydrostatic_bulk_modulus_GPa": 153}, "ground_state": {"method": "r²SCAN+rVV10", "program": "dft", "energy_above_hull_meV_per_atom": 44, "magnetic_order": "antiferromagnetic"}, "notes_on_the_results": {"notes": ["With 2% less and more volume (steps of 0.02 in ln V), and the shape and atoms relaxed, in the same magnetic order, the pressure changes by +3.20 and −2.90 GPa, which is a bulk modulus of 153 GPa. Each 1% of volume changes a by 0.30% and c by 0.40%.", "The integral of the spin density's size, which is 0.15 μB per atom, changes by −0.70% when squeezed and by +0.97% when stretched, so d ln m/d ln V is 0.42.", "The remaining notes are on the crystal's structure and ground state.", "Only some starts reach its moments, and DFT often gives such a metal moments that the real one lacks, so this one's may not be real."]}, "run_times": {"this_property": ["r²SCAN+rVV10 relaxation in a fixed cell, 5 runs (9 atoms, 900 k-points, spin-polarised): from 30 s (3 steps) to 55 s (4 steps) on 16 vCPUs (AMD EPYC), summing to 3.4 min."]}}